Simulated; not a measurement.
{"formula": "BaCe(AsO4)2", "space_group": "P-3", "property": "electric field gradients and quadrupole couplings", "method": {"name": "r²SCAN", "program": "dft", "known_error": "In our tests on 74 crystals, 83 quadrupole couplings of various elements lay typically 10% from the measured ones, and within 25% four times in five, though small ones can be far off."}, "notes": ["The gradients are for atoms at rest. Vzz is the tensor's principal value of largest size. A coupling is the size of eQVzz/h, for the isotope's tabulated quadrupole moment Q (Stone, IAEA, INDC(NDS)-0833, 2021). A site's number counts its element's sites in the structure's order.", "Spin–orbit coupling is left out, which can move the gradients at and beside Ce. In our tests it moved some heavy elements' by next to nothing, and Bi's in Bi₂Se₃ by over half.", "The remaining notes are on the crystal's structure and ground state.", "The gap in r²SCAN is typically 20 to 30% too narrow, by our tests."], "structure": {"cell": {"a": 5.458, "c": 7.854}, "sites": [["Ba", "1a", 0, 0, 0], ["Ce", "1b", 0, 0, 0.5], ["As", "2d", "1/3", "2/3", 0.2355], ["O", "2d", "1/3", "2/3", 0.0249], ["O", "6g", 0.0938, 0.3429, 0.3122]], "relaxed_in": "r²SCAN", "starting_structure": "a calculated one from the Alexandria database"}, "values": {"sites": {"Ba": {"Vzz_1e21_V_per_m2": -3.17, "asymmetry": 0.0, "isotope": "137Ba", "quadrupole_coupling_size_MHz": 18.1, "highest_NQR_line_MHz": 9.06}, "Ce": {"Vzz_1e21_V_per_m2": -18.6, "asymmetry": 0.0}, "As": {"Vzz_1e21_V_per_m2": -7.61, "asymmetry": 0.0, "Vzz_axis": "along c (towards a neighbouring O)", "isotope": "75As", "quadrupole_coupling_size_MHz": 57.3, "highest_NQR_line_MHz": 28.6}, "O1": {"Vzz_1e21_V_per_m2": 13.3, "asymmetry": 0.0, "isotope": "17O", "quadrupole_coupling_size_MHz": 8.22, "highest_NQR_line_MHz": 2.47}, "O2": {"Vzz_1e21_V_per_m2": 11.6, "asymmetry": 0.07, "isotope": "17O", "quadrupole_coupling_size_MHz": 7.16, "highest_NQR_line_MHz": 2.14}}}, "ground_state": {"method": "r²SCAN", "program": "dft", "energy_above_hull_meV_per_atom": 35, "magnetic_order": "none"}, "notes_on_the_results": {"notes": ["By Löwdin's projections, As's p orbital along the axis of Vzz holds 0.66 electrons, and the two across it 0.67 each on average. These counts move charge from anions to cations, so they compare only between sites with like neighbours, and to about 0.03 electron. In our tests an imbalance of under 0.2 electron followed the gradient poorly."]}, "run_times": {"this_property": ["r²SCAN single point with electric field gradients (12 atoms, 192 k-points): 36 s on 4 vCPUs (Intel Xeon).", "r²SCAN single point (12 atoms, 192 k-points): 36 s on 4 vCPUs (Intel Xeon).", "Together these used 4.8 vCPU-minutes."]}}